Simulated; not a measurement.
{"formula": "Mn4Fe2GeSi", "space_group": "P-4m2", "property": "magnetic moments under pressure", "method": {"name": "r²SCAN, from cells of slightly less and more volume with the shape and atoms relaxed, at 0 K", "program": "dft", "known_error": "In our tests of r²SCAN on three strongly magnetic metals, the net moment's fall with pressure was within 12% of the measured one in two of them, but three times too small in YFe₂, and in 29 crystals whose d ln m/d ln V was 1 or more, another meta-GGA found no magnetic order in half, and typically differed by a factor of two in the rest."}, "notes": ["r²SCAN can give V, Cr or Mn moments that are too large, or that the real metal lacks, and may then make it far too soft. In one test, on ten metals in which a third or more of the atoms were of those elements and had at least 1 μB, three bulk moduli were 24 to 43% below the measured ones, and the rest within 18%.", "The remaining notes are on the crystal's structure and ground state.", "r²SCAN puts the magnetic metals Cr, Fe and Co too low in energy beside many of their compounds, so one that has been made can seem unstable, most of all where that element is among its competing phases.", "r²SCAN can give a metal moments that are too large, or that the real one lacks, and can choose the wrong order.", "r²SCAN's large moments on Mn made several metals' volumes over 5% too large in our tests."], "caution": "The crystal's structure or ground state is in some doubt; see the notes after the results.", "values": {"log_moment_slope_with_log_volume": 1.28, "hydrostatic_bulk_modulus_GPa": 113}, "structure": {"cell": {"a": 3.61, "c": 7.603}, "sites": [["Mn", "1a", 0, 0, 0], ["Mn", "1c", 0.5, 0.5, 0.5], ["Mn", "2g", 0, 0.5, 0.2552], ["Fe", "2g", 0, 0.5, 0.7459], ["Ge", "1b", 0.5, 0.5, 0], ["Si", "1d", 0, 0, 0.5]], "relaxed_in": "r²SCAN", "starting_structure": "a calculated one from the Open Quantum Materials Database"}, "ground_state": {"method": "r²SCAN", "program": "dft", "energy_above_hull_meV_per_atom": 45, "magnetic_order": "ferrimagnetic"}, "notes_on_the_results": {"notes": ["With 2% less and more volume (steps of 0.02 in ln V), and the shape and atoms relaxed, in the same magnetic order, the pressure changes by +2.42 and −2.12 GPa, which is a bulk modulus of 113 GPa. Each 1% of volume changes a by 0.31% and c by 0.38%.", "The integral of the spin density's size, which is 2.20 μB per atom, changes by −2.56% when squeezed and by +2.57% when stretched, so d ln m/d ln V is 1.28. The net moment changes by −0.114 and +0.130 μB per formula unit.", "The remaining notes are on the crystal's structure and ground state.", "The crystal's relaxation moved far from the starting structure."]}, "run_times": {"this_property": ["r²SCAN relaxation in a fixed cell, 7 runs (8 atoms, 968 k-points, spin-polarised): from 20 s (1 step) to 32 s (4 steps) on 16 vCPUs, summing to 3.2 min."]}}